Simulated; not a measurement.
{"formula": "RaSiAs2", "space_group": "I-42d", "property": "refractive index and optical absorption", "method": {"name": "r²SCAN+rVV10 by independent particles, moved to HSE06's gap, without excitons, local fields, phonons or spin–orbit coupling", "program": "dft", "known_error": "In our tests on 54 crystals with direct gaps over 1.2 eV, it missed the refractive index measured below the gap by 3% on average, while Abbe numbers were about a quarter too high, and absorption near the edge was often only half the measured."}, "notes": ["The onsets share the error of HSE06's gap. In our tests on 150 semiconductors to which it gave 1 to 4 eV, HSE06 missed the measured gap by 0.3 eV on average, and was up to about 1 eV too narrow in ionic ones.", "The remaining notes are on the crystal's structure and ground state.", "Nearly all the compounds of Ra from which the hull is built are copies of like elements' compounds, so a missing competing phase is likelier than usual."], "caution": "Some of these results are doubtful; see the notes after them.", "values": {"refractive_index_at_long_wavelengths": 3.15, "electronic_permittivity": 9.92, "refractive_index_at_589_nm": 3.75, "refractive_index_at_589_nm_by_polarisation": {"across c": 3.9, "along c": 3.44}, "birefringence_at_long_wavelengths": 0.373, "birefringence_at_589_nm": 0.466, "abbe_number": null, "onset_of_direct_absorption_at_1_per_μm_eV": 1.96, "onset_above_band_gap_eV": 0.78, "onset_of_direct_absorption_at_10_per_μm_eV": 2.62, "direct_absorption_at_589_nm_per_μm": 1.5, "efficiency_of_an_ideal_solar_cell_0.5_μm_thick_by_direct_absorption_percent": 14.8}, "structure": {"cell": {"a": 7.439, "c": 8.077}, "sites": [["Ra", "4a", 0, 0, 0], ["Si", "4b", 0, 0, 0.5], ["As", "8d", 0.3552, 0.25, 0.125]], "relaxed_in": "r²SCAN+rVV10", "starting_structure": "a guess, made by putting other elements into another crystal's structure, with its cell estimated from like compounds, by learned potentials and a fit to DFT's volumes"}, "ground_state": {"method": "r²SCAN+rVV10", "program": "dft", "energy_above_hull_meV_per_atom": 8, "magnetic_order": "none"}, "notes_on_the_results": {"notes": ["Every transition is moved up by 0.31 eV, which makes the least direct gap 1.19 eV, as in HSE06. That is also its band gap.", "The transition across r²SCAN+rVV10's least direct gap, at Γ, is forbidden or nearly so: its Kane energy 2|p|²/m is under 0.01 eV. The first transition at that point whose mean Kane energy is 1 eV or more lies 0.67 eV higher.", "Direct absorption that is under 1 per μm, but can still matter in a thick piece, begins at the least direct gap of 1.19 eV.", "Some polarisation reaches 1 per μm at 1.86 eV, and at 2.17 eV all of them do, a spread of 0.31 eV. By axis, it is first reached at 2.17 eV across c and 1.86 eV along c.", "Up to 8 eV, the mean ε₂, smoothed by 0.1 eV, has peaks of 16 at 3.4 eV and 15 at 4.2 eV.", "Light of 589 nm lies above the direct gap, so the index there is the real part of a complex one, which we haven't tested and which can change fast with the wavelength. The mean index rises by 0.7129 from 656 to 486 nm, for an Abbe number of 3.9, which doesn't count, since the crystal absorbs at or near those wavelengths.", "Sunlight (AM1.5G) offers 40.7 mA/cm² above the band gap of 1.19 eV, of which a film 500 nm thick on a mirror, with no reflection at its front, absorbs 18.4. With only the radiative loss of a perfect absorber with that gap, a film's efficiency would be 14.8%.", "The remaining notes are on the crystal's structure and ground state.", "At its size, the gap in r²SCAN+rVV10 is typically 20 to 40% too narrow, by our tests, and can be under half the real one."]}, "run_times": {"this_property": ["HSE06 single point with band energies (8 atoms, 4×4×4 k-mesh, bands at 2 k-points): 45 s on 16 vCPUs (Intel Xeon).", "r²SCAN+rVV10 single point with independent-particle optics, 2 runs (8 atoms, 192 k-points): 52 s (1 k-point for the optics, 23 empty bands) and 11 min (51 empty bands, k·p interpolation between the k-points) on 4 vCPUs (Intel Xeon).", "Together these used 58 vCPU-minutes."]}}